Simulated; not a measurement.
{"formula": "Na3InCl6", "space_group": "P-31c", "property": "orbital make-up of the electronic states", "method": {"name": "r²SCAN+rVV10, with Löwdin's projections of the states", "program": "our DFT code", "known_error": "In our tests on 61 crystals, our DFT code and VASP agreed within 0.05 eV on a centre and 1 point on a share nine times in ten, but another choice of orbitals often changes a share by 10 to 60% of itself, and typically moves a centre by 0.1 eV, or by 0.3 for an early metal's d and 0.7 for a metal's p."}, "notes": ["Our DFT code projects the states on free atoms' orbitals, made orthogonal by Löwdin's method, and our own script averages over energy, so counts and shares are approximate.", "A shell's centre is the mean energy of the middle 80% of its filled states, over all its element's atoms, and its marks are the means around their 10% and 90% points. Its count includes its share of the bonds, so a formally empty shell has one too.", "Energies are from the valence-band top, and states are counted down to −17 eV. A shell may have gaps between its marks, so its centre is a mean and needn't be a level. Weight in a distant band can pull a mark far out, and the centre too.", "The shares of the highest filled and the lowest empty state are means over any states that are degenerate with them. Those within 0.3 eV can differ, since a flatter band nearby can outweigh that state.", "The rest of the states lies in shells that aren't named, such as most elements' outer s, or in no orbital, as between the atoms. Most metals' empty p shells aren't projected on, so their neighbours' counts and shares take in part of that weight.", "These states are calculated without spin–orbit coupling, which would split In 5p.", "The remaining notes are on the crystal's structure and ground state.", "The gap of a halide in r²SCAN+rVV10 is typically 25 to 35% too narrow, by our tests."], "structure": {"cell": {"a": 6.825, "c": 12.326}, "sites": [["Na", "2a", 0, 0, 0.25], ["Na", "4f", "1/3", "2/3", 0.5377], ["In", "2c", "1/3", "2/3", 0.25], ["Cl", "12i", 0.0444, 0.3608, 0.1279]], "relaxed_in": "r²SCAN+rVV10", "starting_structure": "a calculated one from the Materials Project"}, "values": {"filled_shells": {"In 5s": {"electrons_per_atom": 0.8, "centre_eV": -5.43, "lower_mark_eV": -13.6, "upper_mark_eV": -4.1}, "In 5p": {"electrons_per_atom": 1.4, "centre_eV": null, "lower_mark_eV": null, "upper_mark_eV": -1.9}, "Cl 3p": {"electrons_per_atom": 5.6, "centre_eV": -0.86, "lower_mark_eV": -2.4, "upper_mark_eV": -0.1}}, "shares_within_0.3_eV_of_the_valence_band_top_percent": {"Cl 3p": 99, "the rest": 1}, "shares_within_0.3_eV_of_the_conduction_band_bottom_percent": {"In 5s": 45, "Cl 3p": 31, "the rest": 23}, "shares_of_the_highest_filled_state_percent": {"Cl 3p": 99, "the rest": 1}, "shares_of_the_lowest_empty_state_percent": {"In 5s": 40, "Cl 3p": 26, "the rest": 34}}, "ground_state": {"method": "r²SCAN+rVV10", "program": "our DFT code", "energy_above_hull_meV_per_atom": 0, "magnetic_order": "none"}, "notes_on_the_results": {"notes": ["Part of In 5p lies far down, among the s bands, which pull its lower mark down to −13.2 eV, and can pull its centre too, which comes out at −6.47 eV, so neither is given as a value."]}, "run_times": {"this_property": ["Our DFT code, r²SCAN+rVV10 single point with density of states (20 atoms, 75 k-points, 500-point k-mesh for the density of states): 25 s on 16 vCPUs (AMD EPYC)."]}}